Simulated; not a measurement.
{"formula": "Ta3V2W4", "space_group": "P-3m1", "property": "orbital make-up of the electronic states", "method": {"name": "r²SCAN, with Löwdin's projections of the states", "program": "our DFT code", "known_error": "In our tests on 61 crystals, our DFT code and VASP agreed within 0.05 eV on a centre and 1 point on a share nine times in ten, but another choice of orbitals often changes a share by 10 to 60% of itself, and typically moves a centre by 0.1 eV, or by 0.3 for an early metal's d and 0.7 for a metal's p."}, "notes": ["Our DFT code projects the states on free atoms' orbitals, made orthogonal by Löwdin's method, and our own script averages over energy, so counts and shares are approximate.", "A shell's centre is the mean energy of the middle 80% of its filled states, over all its element's atoms, and its marks are the means around their 10% and 90% points. Its count includes its share of the bonds, so a formally empty shell has one too.", "Energies are from the Fermi level, and states are counted down to −17 eV. A shell may have gaps between its marks, so its centre is a mean and needn't be a level. Weight in a distant band can pull a mark far out, and the centre too.", "Densities of states are of both spins, and are converged to about 5%, except beside narrow peaks and in dips. Those at the Fermi level are averaged over about 0.1 eV, so beside a steep edge they take in its tail.", "The rest of the states lies in shells that aren't named, such as most elements' outer s, or in no orbital, as between the atoms. Most metals' empty p shells aren't projected on, so their neighbours' counts and shares take in part of that weight.", "These states are calculated without spin–orbit coupling, which would split Ta 5d and W 5d."], "structure": {"cell": {"a": 4.498, "c": 8.188}, "sites": [["Ta", "1a", 0, 0, 0], ["Ta", "2d", "1/3", "2/3", 0.4393], ["V", "2d", "1/3", "2/3", 0.7839], ["W", "2c", 0, 0, 0.333], ["W", "2d", "1/3", "2/3", 0.1098]], "relaxed_in": "r²SCAN", "starting_structure": "a calculated one from the Alexandria database"}, "values": {"filled_shells": {"Ta 5d": {"electrons_per_atom": 4.1, "centre_eV": -2.13, "lower_mark_eV": -4.2, "upper_mark_eV": -0.5}, "V 3d": {"electrons_per_atom": 3.8, "centre_eV": -1.47, "lower_mark_eV": -3.7, "upper_mark_eV": -0.3}, "W 5d": {"electrons_per_atom": 5.0, "centre_eV": -2.11, "lower_mark_eV": -4.1, "upper_mark_eV": -0.5}}, "states_at_the_fermi_level_per_eV_per_atom": 0.88, "mean_states_per_eV_per_atom_in_ranges_from_the_fermi_level": {"−1.5 to 0 eV": 1.35, "−0.3 to 0 eV": 1.03, "0 to 0.3 eV": 0.67, "0 to 1.5 eV": 0.46}, "shares_at_the_fermi_level_percent": {"W 5d": 33, "Ta 5d": 27, "V 3d": 25, "the rest": 15}, "states_at_the_fermi_level_per_eV_per_atom_of_its_element": {"Ta 5d": 0.71, "V 3d": 0.97, "W 5d": 0.66}}, "ground_state": {"method": "r²SCAN", "program": "our DFT code", "energy_above_hull_meV_per_atom": 109, "magnetic_order": "none"}, "notes_on_the_results": {"notes": ["Within 1.5 eV of the Fermi level the density of states, per eV and atom and averaged over about 0.1 eV, is highest (1.72) at −0.75 eV. It stays above half of that from −2.33 to +0.03 eV, which reaches beyond those 1.5 eV. Within 1.5 eV of the Fermi level it is lowest (0.33) at +1.00 eV."]}, "run_times": {"this_property": ["Our DFT code, r²SCAN single point with density of states (9 atoms, 405 k-points, 2,312-point k-mesh for the density of states): 28 s on 16 vCPUs (Intel Xeon)."]}}